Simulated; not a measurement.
{"formula": "TlLaSnBr6", "space_group": "P-31c", "property": "phonon spectrum", "method": {"name": "harmonic phonons by finite displacements in r²SCAN+rVV10", "program": "Our DFT code for the forces and phonopy 4.13 for the interpolation, with our own scripts for the force constants and sums", "known_error": "In our tests of r²SCAN, 11 of 136 crystals with a measured structure had an imaginary mode, and in 7 crystals whose lowest mode was at 20i to 73i cm⁻¹, VASP's lay within 9 cm⁻¹ of it."}, "notes": ["The force constants are from frozen waves at 4 distinct wavevectors, on a superlattice that is at least 15 Å across.", "The LO–TO splitting is from Born charges and ε∞ found by perturbation theory in our DFT code with r²SCAN.", "The zone's boundary is listed only where a wave doubles the cell.", "The dispersion's lines are in the reciprocal axes of the conventional cell, and run from Γ up to the wave that doubles the primitive cell. A point with * is interpolated, which is least sure for the lowest branches, and can make a real mode imaginary. At ζ = 0 the longitudinal modes have their shift for that direction.", "A negative frequency is an imaginary one.", "The vibrations are calculated without spin–orbit coupling, which can shift them with such heavy atoms.", "The remaining notes are on the crystal's structure and ground state.", "Without spin–orbit coupling, the gap in r²SCAN+rVV10 of a halide of Tl or Pb is typically about 10% too narrow.", "With spin–orbit coupling a gap in r²SCAN+rVV10 is usually too narrow, so it needn't be nearer the real one than the gap without."], "caution": "Some of these results are doubtful; see the notes after them.", "structure": {"cell": {"a": 7.663, "c": 13.475}, "sites": [["Tl", "2b", 0, 0, 0], ["La", "2c", "1/3", "2/3", 0.25], ["Sn", "2d", "2/3", "1/3", 0.25], ["Br", "12i", 0.0019, 0.3656, 0.1267]], "relaxed_in": "r²SCAN+rVV10", "starting_structure": "a calculated one from the Alexandria database"}, "values": {"has_imaginary_modes": true, "most_imaginary_frequency_cm-1": -15, "most_imaginary_at": "Γ", "highest_frequency_cm-1": 187, "optical_frequencies_at_gamma_cm-1": [-15, 19, 19, 28, 28, 29, 30, 33, 35, 39, 39, 42, 42, 44, 44, 50, 50, 52, 55, 55, 55, 56, 56, 75, 75, 77, 77, 91, 91, 91, 91, 91, 95, 101, 101, 103, 103, 120, 120, 122, 122, 128, 128, 149, 150, 153, 153, 158, 159, 159, 187], "frequencies_at_zone_boundary_cm-1": {"M": [-8, 4, 5, 21, 23, 23, 24, 27, 28, 28, 30, 35, 36, 39, 39, 45, 47, 47, 48, 52, 53, 54, 55, 56, 60, 62, 66, 67, 73, 77, 86, 89, 91, 93, 100, 102, 103, 105, 107, 110, 120, 123, 125, 125, 131, 137, 151, 153, 158, 158, 161, 164, 166, 181], "A": [13, 13, 13, 13, 13, 13, 23, 23, 32, 32, 32, 32, 33, 33, 45, 45, 45, 45, 52, 52, 53, 53, 53, 53, 63, 63, 76, 76, 76, 76, 91, 91, 91, 91, 96, 96, 102, 102, 102, 102, 122, 122, 124, 124, 124, 124, 150, 150, 156, 156, 156, 156, 187, 187], "L": [13, 13, 14, 14, 16, 16, 25, 25, 28, 28, 34, 34, 37, 37, 45, 45, 46, 46, 49, 49, 52, 52, 57, 57, 61, 61, 66, 66, 75, 75, 88, 88, 91, 91, 101, 101, 103, 103, 109, 109, 121, 121, 125, 125, 135, 135, 151, 151, 157, 157, 162, 162, 174, 174]}, "dispersion_cm-1": {"(ζ, 0, 0)": {"ζ = 0": [-15, 0, 0, 0, 19, 19, 28, 28, 29, 30, 33, 35, 39, 39, 42, 42, 44, 44, 50, 52, 53, 55, 55, 55, 56, 56, 75, 77, 77, 81, 91, 91, 91, 91, 95, 100, 101, 103, 103, 111, 120, 122, 122, 128, 128, 132, 149, 151, 153, 158, 159, 159, 186, 187], "ζ = 1/4*": [-9, 10, 12, 18, 21, 23, 23, 24, 28, 31, 33, 36, 39, 41, 41, 42, 43, 44, 49, 50, 52, 54, 55, 56, 56, 59, 71, 75, 75, 76, 88, 89, 92, 93, 98, 100, 103, 105, 106, 109, 120, 122, 126, 127, 128, 134, 150, 152, 155, 158, 162, 163, 174, 184], "ζ = 1/2": [-8, 4, 5, 21, 23, 23, 24, 27, 28, 28, 30, 35, 36, 39, 39, 45, 47, 47, 48, 52, 53, 54, 55, 56, 60, 62, 66, 67, 73, 77, 86, 89, 91, 93, 100, 102, 103, 105, 107, 110, 120, 123, 125, 125, 131, 137, 151, 153, 158, 158, 161, 164, 166, 181]}, "(ζ, ζ, 0)": {"ζ = 0": [-15, 0, 0, 0, 19, 19, 28, 28, 29, 30, 33, 35, 39, 39, 42, 42, 44, 44, 50, 52, 53, 55, 55, 55, 56, 56, 75, 77, 77, 81, 91, 91, 91, 91, 95, 100, 101, 103, 103, 111, 120, 122, 122, 128, 128, 132, 149, 151, 153, 158, 159, 159, 186, 187], "ζ = 1/3*": [12, 12, 18, 19, 23, 23, 24, 26, 26, 28, 29, 29, 31, 41, 41, 44, 49, 49, 50, 52, 52, 54, 56, 56, 61, 61, 66, 66, 75, 79, 88, 88, 92, 95, 99, 99, 102, 102, 110, 110, 122, 123, 123, 129, 130, 130, 150, 150, 159, 159, 165, 166, 166, 177], "ζ = 1/2": [-8, 4, 5, 21, 23, 23, 24, 27, 28, 28, 30, 35, 36, 39, 39, 45, 47, 47, 48, 52, 53, 54, 55, 56, 60, 62, 66, 67, 73, 77, 86, 89, 91, 93, 100, 102, 103, 105, 107, 110, 120, 123, 125, 125, 131, 137, 151, 153, 158, 158, 161, 164, 166, 181]}, "(0, 0, ζ)": {"ζ = 0": [-15, 0, 0, 0, 19, 19, 28, 28, 29, 30, 33, 35, 39, 39, 42, 42, 44, 44, 50, 50, 52, 55, 55, 56, 56, 67, 75, 75, 77, 77, 91, 91, 91, 91, 95, 96, 101, 101, 103, 103, 120, 120, 122, 122, 128, 128, 149, 151, 153, 153, 159, 159, 187, 187], "ζ = 1/4*": [-10, 7, 7, 12, 18, 18, 24, 28, 28, 31, 31, 35, 37, 37, 41, 41, 47, 47, 50, 50, 51, 54, 55, 55, 59, 66, 75, 75, 77, 77, 91, 91, 91, 91, 95, 96, 101, 101, 103, 103, 122, 122, 122, 122, 127, 127, 149, 150, 154, 154, 158, 158, 187, 187], "ζ = 1/2": [13, 13, 13, 13, 13, 13, 23, 23, 32, 32, 32, 32, 33, 33, 45, 45, 45, 45, 52, 52, 53, 53, 53, 53, 63, 63, 76, 76, 76, 76, 91, 91, 91, 91, 96, 96, 102, 102, 102, 102, 122, 122, 124, 124, 124, 124, 150, 150, 156, 156, 156, 156, 187, 187]}}, "density_of_states": {"bin_width_cm-1": 10, "percent_of_modes": [2, 6, 10, 7, 10, 11, 4, 5, 4, 5, 9, 1, 8, 3, 1, 7, 4, 2, 1], "percent_imaginary": 0.6}, "mean_frequency_cm-1": null, "zero_point_energy_meV_per_atom": null, "vibrational_entropy_J_per_K_mol_atoms": null, "isochoric_heat_capacity_J_per_K_mol_atoms": null}, "ground_state": {"method": "r²SCAN+rVV10", "program": "our DFT code", "energy_above_hull_meV_per_atom": 81, "magnetic_order": "none"}, "notes_on_the_results": {"notes": ["There are imaginary modes at 2 of the 4 wavevectors that were calculated. The lowest calculated mode is 15i cm⁻¹ at Γ. It has 73% of its kinetic energy on Br and 27% on Tl. So the crystal would probably distort at 0 K, unless zero-point motion prevents it. Heat can make such a structure stable, which harmonic phonons can't show.", "The optical frequencies at Γ are without the shift of the longitudinal modes, which takes none above the highest.", "The sums over the modes don't count as values, since they need every mode to be real. With every imaginary mode, which is 0.6% of all, taken as a real one of the same size, the sums over the zone give a mean frequency of 79 cm⁻¹, a zero-point energy of 14.7 meV per atom, and at 298 K an entropy of 55.3 and a heat capacity of 24.5 J/(K·mol of atoms). The lowest gap in the spectrum runs from 112 to 120 cm⁻¹."]}, "run_times": {"this_property": ["Our DFT code, r²SCAN+rVV10 single point (18 atoms, 24 k-points): 42 s on 4 vCPUs (Intel Xeon).", "Our DFT code, r²SCAN+rVV10 single point, 47 runs: from 7 s (18 atoms, 24 k-points) to 61 s (36 atoms, 12 k-points) on 16 vCPUs, summing to 22 min.", "Our DFT code, r²SCAN DFPT permittivity and Born charges with their ground state (18 atoms, 18 k-points, further k-points of its own for the field's response): 34 s on 16 vCPUs (Intel Xeon).", "phonopy, phonon spectrum and thermal properties from given force constants (18 atoms): 3 s on 4 vCPUs (AMD EPYC).", "phonopy, phonon density of states from given force constants (18 atoms): 2 s on 4 vCPUs (AMD EPYC).", "phonopy, phonon dispersion from given force constants (18 atoms): 2 s on 4 vCPUs (AMD EPYC).", "Together these used 6.2 vCPU-hours."]}}